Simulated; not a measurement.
{"formula": "SrPdAuGe2", "space_group": "I-4m2", "property": "Mössbauer parameters", "of": {"nucleus": "197Au"}, "method": {"name": "r²SCAN", "program": "dft", "known_error": "Those of linear gold(I) were 11 to 38% too small, and those of square-planar gold(III) up to 1.9 mm/s off, most of all where the measured one is near zero."}, "notes": ["Spin–orbit coupling is left out, which can move the gradients at and beside Au. In our tests it moved some heavy elements' by next to nothing, and Bi's in Bi₂Se₃ by over half.", "The line was fitted to shifts from −1.47 to +2.45 mm/s, so one outside that range may be further off."], "values": {"sites": {"Au": {"isomer_shift_mm_per_s": null, "quadrupole_splitting_mm_per_s": 0.5, "Vzz_1e21_V_per_m2": 4.68, "asymmetry": 0, "Vzz_axis": "along c"}}}, "structure": {"cell": {"a": 4.476, "c": 10.273}, "sites": [["Sr", "2a", 0, 0, 0], ["Pd", "2c", 0, 0.5, 0.25], ["Au", "2d", 0, 0.5, 0.75], ["Ge", "4e", 0, 0, 0.3754]], "relaxed_in": "r²SCAN", "starting_structure": "a calculated one from the Alexandria database"}, "ground_state": {"method": "r²SCAN", "program": "dft", "energy_above_hull_meV_per_atom": 11, "magnetic_order": "none"}, "notes_on_the_results": {"notes": ["The parameters are for atoms at rest. Velocities are for the γ ray of 77.3 keV. The splitting has the sign of eQVzz, for the ground level's tabulated quadrupole moment Q of +547 mb (Stone, IAEA, INDC(NDS)-0833, 2021).", "At Au the isomer shift comes out as +2.66 mm/s.", "By Löwdin's projections in the DFT code, Au's d orbitals hold 9.58 electrons, and dxy + dx²−y² − (dxz + dyz)/2 − dz² is 0.00, with z along the axis of Vzz. These counts move charge from anions to cations, so they compare only between sites with like neighbours, and to about 0.03 electron. A positive imbalance makes Vzz more positive, but uneven p orbitals, which aren't counted, often outweigh it.", "The isomer shift is against a source in Pt, from the density at the nucleus by a straight line that is fitted to the measured shifts of 12 sites. It misses those by nearly a fifth of their range, so the shift isn't given as a value."]}, "run_times": {"this_property": ["r²SCAN single point with electric field gradients (5 atoms, 3,888 k-points): 1.7 min on 4 vCPUs (Intel Xeon).", "r²SCAN single point with electric field gradients on a coarser k-mesh as a check (5 atoms, 2,025 k-points): 62 s on 4 vCPUs (Intel Xeon).", "r²SCAN single point (5 atoms, 864 k-points): 22 s on 4 vCPUs (AMD EPYC).", "Together these used 12 vCPU-minutes."]}}